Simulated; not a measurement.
{"formula": "Ta9VO25", "space_group": "I-4", "property": "electric field gradients and quadrupole couplings", "method": {"name": "r²SCAN", "program": "dft", "known_error": "In our tests on 74 crystals, 83 quadrupole couplings of various elements lay typically 10% from the measured ones, and within 25% four times in five, though small ones can be far off."}, "notes": ["The gradients are for atoms at rest. Vzz is the tensor's principal value of largest size. A coupling is the size of eQVzz/h, for the isotope's tabulated quadrupole moment Q (Stone, IAEA, INDC(NDS)-0833, 2021). A site's number counts its element's sites in the structure's order.", "Spin–orbit coupling is left out, which can move the gradients at and beside Ta. In our tests it moved some heavy elements' by next to nothing, and Bi's in Bi₂Se₃ by over half.", "The remaining notes are on the crystal's structure and ground state.", "In our tests on thirteen oxides of pentavalent V, the gap in r²SCAN was from 13% narrower than the measured one to 30% wider, and more often wider."], "caution": "Some of these results are doubtful; see the notes after them.", "structure": {"cell": {"a": 15.733, "c": 3.828}, "sites": [["Ta", "2a", 0, 0, 0], ["Ta", "8g", 0.1033, 0.2201, 0.9982], ["Ta", "8g", 0.1184, 0.6764, 0.997], ["V", "2c", 0, 0.5, 0.25], ["O", "2b", 0, 0, 0.5], ["O", "8g", 0.0113, 0.7211, 0.9953], ["O", "8g", 0.0521, 0.1157, 0], ["O", "8g", 0.0562, 0.4274, 0.4887], ["O", "8g", 0.1128, 0.2524, 0.4973], ["O", "8g", 0.1475, 0.6585, 0.5023], ["O", "8g", 0.1766, 0.7833, 0.0066]], "relaxed_in": "r²SCAN", "starting_structure": "a calculated one from the Materials Project"}, "values": {"sites": {"Ta1": {"Vzz_1e21_V_per_m2": -35.8, "asymmetry": 0.0, "isotope": "181Ta", "quadrupole_coupling_size_MHz": 2745, "highest_NQR_line_MHz": 588}, "Ta2": {"Vzz_1e21_V_per_m2": -16.4, "asymmetry": 0.05, "isotope": "181Ta", "quadrupole_coupling_size_MHz": 1258, "highest_NQR_line_MHz": 269}, "Ta3": {"Vzz_1e21_V_per_m2": -15.7, "asymmetry": 0.09, "isotope": "181Ta", "quadrupole_coupling_size_MHz": 1202, "highest_NQR_line_MHz": 257}, "V": {"Vzz_1e21_V_per_m2": 4.13, "asymmetry": 0.0, "Vzz_axis": "along c", "isotope": "51V", "quadrupole_coupling_size_MHz": 5.19, "highest_NQR_line_MHz": 1.11}, "O1": {"Vzz_1e21_V_per_m2": -0.5, "asymmetry": 0.0, "isotope": "17O", "quadrupole_coupling_size_MHz": 0.312, "highest_NQR_line_MHz": 0.094}, "O2": {"Vzz_1e21_V_per_m2": -2.17, "asymmetry": 0.31, "isotope": "17O", "quadrupole_coupling_size_MHz": 1.34, "highest_NQR_line_MHz": 0.395}, "O3": {"Vzz_1e21_V_per_m2": -1.86, "asymmetry": 0.71, "isotope": "17O", "quadrupole_coupling_size_MHz": 1.15, "highest_NQR_line_MHz": 0.32}, "O4": {"Vzz_1e21_V_per_m2": 3.4, "asymmetry": 0.23, "isotope": "17O", "quadrupole_coupling_size_MHz": 2.1, "highest_NQR_line_MHz": 0.624}, "O5": {"Vzz_1e21_V_per_m2": -3.86, "asymmetry": 0.96, "isotope": "17O", "quadrupole_coupling_size_MHz": 2.39, "highest_NQR_line_MHz": 0.637}, "O6": {"Vzz_1e21_V_per_m2": -3.87, "asymmetry": 0.93, "isotope": "17O", "quadrupole_coupling_size_MHz": 2.4, "highest_NQR_line_MHz": 0.641}, "O7": {"Vzz_1e21_V_per_m2": 1.84, "asymmetry": 0.7, "isotope": "17O", "quadrupole_coupling_size_MHz": 1.14, "highest_NQR_line_MHz": 0.316}}}, "ground_state": {"method": "r²SCAN", "program": "dft", "energy_above_hull_meV_per_atom": 0, "magnetic_order": "none"}, "notes_on_the_results": {"notes": ["By Löwdin's projections, V's d orbitals hold 3.21 electrons, and dxy + dx²−y² − (dxz + dyz)/2 − dz² is +0.07, with z along the axis of Vzz. These counts move charge from anions to cations, so they compare only between sites with like neighbours, and to about 0.03 electron. A positive imbalance makes Vzz more positive, but uneven p orbitals, which aren't counted, often outweigh it.", "Where the asymmetry is near 1, Vzz's sign and axis say little."]}, "run_times": {"this_property": ["r²SCAN single point with electric field gradients (35 atoms, 80 k-points): 39 s on 16 vCPUs (Intel Xeon).", "r²SCAN single point (35 atoms, 80 k-points): 19 s on 16 vCPUs (AMD EPYC).", "Together these used 15 vCPU-minutes."]}}